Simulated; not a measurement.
{"formula": "SrGe(PO4)2", "space_group": "C2/m", "property": "vacancy", "of": {"defect": "P vacancy", "charge": 0}, "method": {"name": "r²SCAN supercell, relaxed in a fixed cell", "program": "dft", "known_error": "In 25 pure metals the vacancy's energy was 0.3 eV from the measured one on average and up to 1.1 eV off, and five vacancies other than O's in compounds with a gap were 0.2 to 1.1 eV too low; no alloy or metallic compound was checked, and of magnetic compounds only two oxides, whose O vacancies were 0.3 and 0.9 eV too high."}, "notes": ["It is in a supercell of 96 atoms that repeats every 10.3 Å.", "In the compound the chemical potential of P is at most its element's, and wherever it is lower, the vacancy costs less by as much.", "Only the neutral defect was calculated, though in a crystal with a gap a charged one may cost less.", "The remaining notes are on the crystal's structure and ground state.", "A measured crystal that otherwise matches it is reported with a distortion to a lower symmetry, which the calculated one lacks.", "The gap in r²SCAN is typically 20 to 30% too narrow, by our tests."], "structure": {"cell": {"a": 7.851, "b": 5.091, "c": 7.35, "beta": 94.3}, "sites": [["Sr", "2a", 0, 0, 0], ["Ge", "2c", 0, 0, 0.5], ["P", "4i", 0.368, 0, 0.7067], ["O", "4i", 0.2318, 0, 0.5476], ["O", "4i", 0.3088, 0, 0.8971], ["O", "8j", 0.0183, 0.252, 0.3131]], "relaxed_in": "r²SCAN", "starting_structure": "a calculated one from the Materials Project"}, "values": {"formation_energy_with_its_atom_put_in_its_element_eV": 12.72, "the_same_with_no_atom_moved_eV": 16.29, "element_as": "black P (space group Cmce; measured enthalpies usually start from red P or else from white P, which lies higher)", "change_of_net_moment_muB": 1.0}, "ground_state": {"method": "r²SCAN", "program": "dft", "energy_above_hull_meV_per_atom": 0, "magnetic_order": "none"}, "notes_on_the_results": {"notes": ["Relaxing moves the nearest atoms: 4 O by between 1.02 Å inwards and 0.20 Å outwards. That counts only the distance from the site, and the whole move is up to 1.54 Å. The distances that shorten by 0.4 Å or more, to under 3.6 Å, are 1 O–O from 2.59 to 1.36 Å, 1 O–O from 2.48 to 1.42 Å, 1 Ge–O from 3.65 to 2.80 Å, 1 Ge–O from 4.23 to 3.02 Å, 1 Ge–O from 4.23 to 3.43 Å, 1 O–O from 4.14 to 2.95 Å and 2 more, which may include new bonds.", "The crystal's gap in r²SCAN is 5.26 eV, and the vacancy leaves 4.0 electrons in it, about 0.8 eV above the valence band (from 0.5 to 1.1 eV in this cell), and 1.0 empty states in it, about 2.3 eV above the valence band. Further empty levels lie down to about 0.3 eV under the conduction band.", "A learned potential (PET-OMat) gave DFT its first guess. It also pushed the atoms around this vacancy to look for other minima, and the lowest that it reached in that way led DFT to the form that counts. Such a search can miss a still lower one. Nine further starting structures for DFT had a new bond or two between the vacancy's anions, or one anion moved into the empty site. Those gave no clearly lower form. Also relaxed: the same site from a starting structure with an anion in the empty site, 0.11 eV higher (its largest move is O's 1.59 Å, its shortest new contact is O–O at 1.30 Å and its highest filled level lies about 1.5 eV above the valence band); the same site from its first guess, 0.25 eV higher (its largest move is O's 1.68 Å, its shortest new contact is O–O at 1.27 Å and its highest filled level lies about 0.8 eV above the valence band); the same site from a starting structure with bonded anions, 0.40 eV higher (its largest move is O's 1.56 Å, its shortest new contact is O–O at 1.32 Å and its highest filled level lies about 1.3 eV above the valence band); the same site from a starting structure with an anion in the empty site, 0.51 eV higher; the same site from a starting structure with bonded anions, 0.58 eV higher; the same site from a starting structure with bonded anions, 1.45 eV higher."]}, "run_times": {"this_property": ["The learned potential PET-OMat, relaxations of a supercell with a vacancy (95 atoms, 1 defect position): 2.4 min on 16 vCPUs (Intel Xeon).", "r²SCAN relaxation in a fixed cell, 25 runs (6 k-points): from 27 s (95 atoms, 8 steps) to 3.2 min (95 atoms, spin-polarised, 9 steps) on 16 vCPUs, summing to 36 min.", "r²SCAN single point, 25 runs (95 atoms, spin-polarised): from 20 s (6 k-points) to 2.1 min (16 k-points) on 16 vCPUs, summing to 23 min.", "r²SCAN single point, 2 runs (12 atoms): 9 s (48 k-points) and 15 s (128 k-points) on 4 vCPUs (Intel Xeon).", "Together these used 17 vCPU-hours.", "Its runs, timed or not, include those on the perfect crystal, but not any shared ones behind its element's energy."]}}